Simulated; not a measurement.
{"formula": "CsCrP2Se2S5", "space_group": "C2", "property": "effective masses", "method": {"name": "r²SCAN+rVV10 without spin–orbit coupling or phonons, as the bare bands' conductivity masses, averaged over each edge's carriers at 300 K", "program": "The DFT code and BoltzTraP2 26.3.1"}, "notes": ["A carrier's mass is the harmonic mean over directions.", "The distance to the next band is the least at one k-point, among the states within 0.1 eV of the edge.", "The moments are held in their order, which a real crystal may have lost at 300 K. Another order, even of nearly the same energy, can halve or double a heavy mass.", "Values are capped at 50 mₑ. A heavier mass is only rough, and the interpolation's noise can make it far too light.", "The remaining notes are on the crystal's structure and ground state.", "Without a U, the gap in r²SCAN+rVV10 of a compound with moments on an open d shell can be several times too narrow.", "r²SCAN+rVV10 can choose the wrong magnetic order, or give one to a crystal that really has none."], "caution": "Some of these results are doubtful; see the notes after them.", "values": {"electron_mass_mₑ": 4.3, "electron_masses_by_direction_mₑ": {"along b": 2.1, "along a": 6.7, "normal to the ab plane": 13}, "electron_density_of_states_mass_mₑ": 8.6, "effective_density_of_conduction_states_at_300_K_per_cm3": 6.3e+20, "distance_to_the_next_conduction_band_of_its_spin_eV": 0.0, "hole_mass_mₑ": 2.2, "hole_masses_by_direction_mₑ": {"along [101]": 0.81, "at 16° from [10−1]": 8.4, "along b": "over 50"}, "hole_density_of_states_mass_mₑ": 3.7, "effective_density_of_valence_states_at_300_K_per_cm3": 1.8e+20, "distance_to_the_next_valence_band_of_its_spin_eV": 0.17}, "structure": {"cell": {"a": 8.761, "b": 9.71, "c": 6.742, "beta": 97.43}, "sites": [["Cs", "2a", 0, 0, 0], ["Cr", "2b", 0, 0.604, 0.5], ["P", "4c", 0.1984, 0.259, 0.5752], ["Se", "4c", 0.1572, 0.6297, 0.2119], ["S", "2b", 0, 0.13, 0.5], ["S", "4c", 0.1411, 0.4329, 0.7112], ["S", "4c", 0.1817, 0.7735, 0.6608]], "relaxed_in": "r²SCAN+rVV10", "starting_structure": "a calculated one from the Open Quantum Materials Database"}, "ground_state": {"method": "r²SCAN+rVV10", "program": "dft", "energy_above_hull_meV_per_atom": 3, "magnetic_order": "antiferromagnetic"}, "notes_on_the_results": {"notes": ["Holes: 0.81 mₑ along [101], 8.36 at 16° from [10−1] and 56 along b, with a harmonic mean of 2.19. Their density-of-states mass, with all bands and valleys, is 3.74 mₑ. At the edge's own wavevector, the next band of its spin lies 0.33 eV lower. Among the states within 0.1 eV of the edge, that vertical distance falls to about 0.17 eV.", "The magnetic cell is twice as large as the crystal's primitive cell. That folds the bands, so the next band can be the same one, brought from another wavevector."], "on_the_method": {"known_error": "We have no test on magnets or on bands as narrow as its electrons', whose masses depend strongly on the functional, and whose real carriers often hop as small polarons."}}, "run_times": {"this_property": ["r²SCAN+rVV10 single point with band energies, 6 runs (22 atoms, 72 k-points, spin-polarised): from 24 s (bands at 1 k-point) to 3.2 min (bands at 320 k-points) on 16 vCPUs (Intel Xeon), summing to 12 min.", "BoltzTraP2, band interpolation and Boltzmann transport (22 atoms, 16 bands, 475 irreducible k-points): 4 s on 4 vCPUs (AMD EPYC).", "Together these used 3.2 vCPU-hours."]}}